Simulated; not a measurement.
{"formula": "Y4RuRh", "space_group": "I4_1/amd", "property": "optical response and colour of a metal", "method": {"name": "r²SCAN", "program": "dft", "known_error": "In our tests on 21 metals, its reflectance near 633 nm missed the measured one by 4 percentage points in the median, but by 19 to 28 in copper, TiN and AuAl₂, and in an earlier test by 38 in VN."}, "notes": ["The spectrum is that of independent particles, without local fields or spin–orbit coupling. The free electrons' damping isn't calculated, but taken as 0.1 eV. The transitions between bands are smeared by 0.1 eV, and their lifetimes, which would smooth peaks and dips, are left out.", "A reflectance is a flat surface's at normal incidence, and the colour is that of its mirror reflection in daylight. They and ε are means over polarisations. The film is free-standing and has that mean ε, and the sunlight is AM1.5G. The sphere is far smaller than the wavelength, and a value for a range is a mean over photon energy. The dip is the lowest clear local minimum from 390 to 750 nm, and its place is only rough.", "The lowest plasmon is taken as the first energy at which ε₁ rises through zero with an ε₂ under 2, or under 5 if that zero is sharp. The strongest peak of energy loss can lie far higher. Over 8 eV ε₁ often grazes zero, so the plasmon can be many eV wide, and another zero could have counted. Its energy hasn't been tested against measurement."], "structure": {"origin_choice": 2, "cell": {"a": 6.767, "c": 13.531}, "sites": [["Y", "16f", 0.247, 0, 0], ["Ru", "4a", 0, 0.75, 0.125], ["Rh", "4b", 0, 0.25, 0.375]], "relaxed_in": "r²SCAN", "starting_structure": "a calculated one from the Alexandria database"}, "values": {"unscreened_plasma_energy_of_free_electrons_eV": 3.64, "polarisation_of_plasmon_and_onset": "none, as they are those of the mean ε", "lowest_plasmon_eV": 11.23, "interband_onset_eV": null, "reflectance_percent": {"450 nm": 47, "550 nm": 42, "633 nm": 47, "650 nm": 48}, "permittivity_at_633_nm": {"ε1": -0.93, "ε2": 12}, "dip_in_reflectance": {"wavelength_nm": 540, "reflectance_percent": 42}, "interband_ε2": {"0.5 eV": 20, "0.75 eV": 30, "1 eV": 40, "1.25 eV": 40, "1.5 eV": 20, "2 eV": 11, "3 eV": 12, "5 eV": 8.1}, "plasmonic_quality_−ε1/ε2_at_633_nm": 0.08, "colour_CIELAB": {"L*": 72, "a*": 4, "b*": -4, "C*": 6}, "sunlight_absorbed_by_an_opaque_piece_percent": 45, "daylight_through_a_10_nm_film_percent": 35, "width_of_hyperbolic_range_eV": 0.0, "absorption_of_a_small_sphere_in_water_um2_per_um3": {"400 to 700 nm": 18, "700 to 1350 nm": 5.8}, "mean_interband_ε2_from_800_to_2500_nm": 32}, "ground_state": {"method": "r²SCAN", "program": "dft", "energy_above_hull_meV_per_atom": 93, "magnetic_order": "none"}, "notes_on_the_results": {"notes": ["The free electrons' plasma energy is 3.64 eV (3.6 across c and 3.7 along c). The mean ε₁ first rises through zero at 0.60 eV, but with an ε₂ of 30 that is too damped to count as a plasmon. The lowest zero that is sharp, or has little loss, is the plasmon at 11.23 eV.", "Up to 8 eV, the mean ε₂ of the transitions between bands has local peaks of 42 at 1.1 eV and 14 at 2.8 eV. It is already over 1 at 0.3 eV, the lowest energy that is looked at, so no onset is given. A clear window, in which it stays under 1 just above the plasmon, is looked for only where the plasmon lies under 5 eV.", "The absorption of a small sphere of it in water has no strong, clear peak between 0.5 and 5 eV, but rises to 59 μm² per μm³ by 5 eV. The sphere's plasmon needs ε₁ near −3.5 and a small ε₂.", "From 4.24 eV to 4.33 eV, ε₁ is negative for one polarisation and positive for another, and that is the widest of several such stretches. But to count as hyperbolic it has to be larger in size than ε₂ in both, and no such range is 0.05 eV wide. Within that stretch it comes nearest at 4.30 eV, where ε is 0.08 + 8.2i across c and −0.11 + 8.1i along c."]}, "run_times": {"this_property": ["r²SCAN single point with independent-particle optics (12 atoms, 200 k-points, 100-point k-mesh for the optics, 226 bands, k·p interpolation between the k-points): 2.4 min on 4 vCPUs (Intel Xeon)."]}}